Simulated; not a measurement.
{"formula": "SrAgSb", "space_group": "P2_1/m", "property": "relaxed structure and formation energy", "method": {"name": "r²SCAN+rVV10", "program": "dft"}, "notes": ["A learned potential took the relaxation's first steps, and DFT finished it. No distortion of lower symmetry was looked for, except any that an order of spins or orbitals brings, so the crystal may be unstable against one.", "The values with spin–orbit coupling rest on a further run, with no atom moved. All the others leave it out.", "The hull is built from a list of measured and predicted phases of these elements, in the same method. Most of those were relaxed by a learned potential and then loosely by DFT, which in a few left the potential's cell as it was.", "In our tests the cohesive energies of 22 transition metals missed by 0.4 eV per atom on average, and a compound carries its elements' errors in proportion.", "A label such as Sr1 counts that element's sites, in the structure's order.", "The formation energy is relative to fcc Sr (ferromagnetic in r²SCAN+rVV10, unlike the real metal; the moments lower that metal by about 8 meV per Sr atom), fcc Ag and rhombohedral Sb.", "Its band edges weren't searched for again with spin–orbit coupling, so its gap with that may be too wide. Its two gaps alone don't show whether spin–orbit coupling has inverted the bands.", "With spin–orbit coupling a gap in r²SCAN+rVV10 is usually too narrow, unless the bands are inverted, so it needn't be nearer the real one than the gap without."], "caution": "Some of these results are doubtful; see the notes after them.", "structure": {"cell": {"a": 7.74, "b": 4.768, "c": 13.106, "beta": 89.83}, "sites": [["Sr", "2e", 0.003, 0.25, 0.1915], ["Sr", "2e", 0.5049, 0.25, 0.1305], ["Sr", "2e", 0.6706, 0.25, 0.4275], ["Ag", "2e", 0.0071, 0.25, 0.5959], ["Ag", "2e", 0.1706, 0.25, 0.9527], ["Ag", "2e", 0.6673, 0.25, 0.7111], ["Sb", "2e", 0.2297, 0.25, 0.4033], ["Sb", "2e", 0.2827, 0.25, 0.7448], ["Sb", "2e", 0.7762, 0.25, 0.9305]], "relaxed_in": "r²SCAN+rVV10", "before_relaxation": {"source": "a calculated one from the Alexandria database", "space_group": "P2_1/m", "cell": {"a": 7.836, "b": 4.808, "c": 13.289, "beta": 90.07}, "sites": [["Sr", "2e", 0.0062, 0.25, 0.1935], ["Sr", "2e", 0.5075, 0.25, 0.1292], ["Sr", "2e", 0.6702, 0.25, 0.4263], ["Ag", "2e", 0.0078, 0.25, 0.5954], ["Ag", "2e", 0.1671, 0.25, 0.9531], ["Ag", "2e", 0.6632, 0.25, 0.7104], ["Sb", "2e", 0.2309, 0.25, 0.4047], ["Sb", "2e", 0.2811, 0.25, 0.7459], ["Sb", "2e", 0.7754, 0.25, 0.9293]]}}, "values": {"formation_energy_eV_per_atom": -0.826, "energy_above_hull_meV_per_atom": 44, "cohesive_energy_eV_per_atom": 3.46, "band_gap_eV": 0.22, "gap_is_direct": false, "least_direct_gap_eV": 0.24, "density_g_per_cm3": 6.53, "volume_Å3_per_atom": 26.87, "magnetic_order": "none", "formation_energy_with_spin_orbit_eV_per_atom": -0.825, "band_gap_with_spin_orbit_eV": 0.12, "least_direct_gap_with_spin_orbit_eV": 0.15, "dimensions_of_bonding": 3, "is_polar": false, "nearest_neighbours_Å": {"Ag–Sb": 2.86, "Sr–Sb": 3.29}, "neighbours": {"Sr1": "5 Sb (1 at 3.29, 2 at 3.34 and 2 at 3.36 Å), 7 Ag at 3.33 to 3.72 Å and 3 Sr (1 at 3.94, 1 at 3.96 and 1 at 4.02 Å) [1 more Sb at 3.85 Å]", "Sr2": "5 Sb (4 at 3.33 and 1 at 3.35 Å), 5 Ag (2 at 3.43, 1 at 3.49 and 2 at 3.63 Å) and 5 Sr at 3.94 to 4.17 Å [1 more Sb at 4.16 Å]", "Sr3": "5 Sb (2 at 3.30, 2 at 3.35 and 1 at 3.43 Å), 6 Ag at 3.42 to 3.98 Å and 4 Sr (1 at 4.02, 2 at 4.03 and 1 at 4.10 Å)", "Ag1": "4 Sb (1 at 2.90, 2 at 3.01 and 1 at 3.05 Å), 3 Ag (1 at 3.03 and 2 at 3.47 Å) and 5 Sr (1 at 3.42, 2 at 3.46 and 2 at 3.67 Å)", "Ag2": "4 Sb (3 at 2.86 and 1 at 3.07 Å) and 6 Sr at 3.33 to 3.63 Å", "Ag3": "4 Sb (2 at 2.93, 1 at 3.00 and 1 at 3.01 Å), 1 Ag at 3.03 Å and 7 Sr (2 at 3.43, 3 at 3.72 and 2 at 3.98 Å)", "Sb1": "5 Ag (2 at 2.93, 2 at 3.01 and 1 at 3.05 Å) and 4 Sr (1 at 3.29, 2 at 3.35 and 1 at 3.43 Å)", "Sb2": "3 Ag (1 at 2.86, 1 at 2.90 and 1 at 3.01 Å) and 6 Sr (2 at 3.30, 2 at 3.33 and 2 at 3.36 Å)", "Sb3": "4 Ag (2 at 2.86, 1 at 3.00 and 1 at 3.07 Å) and 5 Sr (2 at 3.33, 2 at 3.34 and 1 at 3.35 Å) [1 more Sr at 3.85 Å]"}, "lowest_mixture_of_other_formulas": [{"formula": "SrSb", "space_group": "P-62m", "share_of_atoms": 0.667, "formation_energy_eV_per_atom": -1.161, "structure_is_by_analogy": true}, {"formula": "Ag", "share_of_atoms": 0.333}], "energy_above_that_mixture_meV_per_atom": -52}, "measured": ["Measured on SrAgSb (P63/mmc): volume 27.93 Å³/atom (diffraction)."], "notes_on_the_results": {"notes": ["With a gap as narrow as this crystal's, r²SCAN+rVV10 can put the wrong valley lowest, as it does in Ge.", "The crystal lies 44 meV per atom above another structure of this formula, one built by analogy with a form of CaAgSb, in space group P6_3/mmc. That structure has a formation energy of −0.870 eV per atom and 28.0 Å³ per atom, and is listed with 12 atoms in its primitive cell. On its own mesh of k-points, that structure's gap is 0.2 eV in r²SCAN+rVV10 (a full calculation, which looks between those k-points, may find it up to 1 eV narrower, or closed).", "No moments survive from a start with parallel spins.", "The band gap is indirect, from Γ to a point near k = (0.07, 0, −0.04). At their nearest, the two edges' k-points lie 0.06 Å⁻¹ apart. The least direct gap lies at Γ. Here k is in the reciprocal axes of the conventional cell.", "In r²SCAN+rVV10, a gap as narrow as this crystal's is often half the real one, or less."], "on_the_method": {"known_error": "On compounds with a large volume per atom in our tests, it missed measured formation enthalpies by 0.06 eV per atom and volumes by 1.7% on average. Its competing phases and elements may have used any of our builds. Put on one zero, their energies agreed within 0.13 meV per atom in nine of ten, but about one magnetic run in fifty ended in another state."}}, "run_times": {"relaxation_and_ground_state": ["The learned potential PET-MAD, first guess at the structure, which DFT may not use (18 atoms): 14 s on 4 vCPUs (AMD EPYC).", "r²SCAN+rVV10 single point, 4 runs (18 atoms): from 18 s (24 k-points, spin-polarised) to 22 s (24 k-points, spin-polarised, light settings) on 16 vCPUs (Intel Xeon), summing to 81 s.", "r²SCAN+rVV10 single point, 2 runs (18 atoms, 24 k-points): 17 s (light settings) and 25 s on 4 vCPUs (Intel Xeon).", "r²SCAN+rVV10 relaxation (18 atoms, 40 k-points, 5 steps): 19 s on 16 vCPUs (Intel Xeon).", "r²SCAN+rVV10 single point with band energies, 3 runs (18 atoms, 48 k-points): from 19 s (bands at 16 k-points) to 35 s (bands at 90 k-points) on 16 vCPUs (Intel Xeon), summing to 74 s.", "r²SCAN+rVV10+SOC single point with band energies (18 atoms, 24 k-points, bands at 13 k-points): 41 s on 16 vCPUs (Intel Xeon).", "Together these used 61 vCPU-minutes."]}}